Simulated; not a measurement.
{"material": "MoPt₂Si₃ on 3C-SiC(001)", "family": "contacts to silicon carbide", "design": {"semiconductor": "3C-SiC", "face": "(001)", "contact": "MoPt2Si3"}, "name": "MoPt₂Si₃ on 3C-SiC(001)", "semiconductor": "3C-SiC", "semiconductor_face": "(001)", "contact": "MoPt2Si3", "contact_structure": "relaxed from COD 1563776", "contact_space_group": "Pmc2_1", "spin": "none, so any magnetic order is left out", "terminating_element": null, "segregated_element": null, "method": "Periodic cells of alternating semiconductor and contact, each with two interfaces and its own orientation of the contact, which takes the strain. The learned potential PET-MAD chose each cell's endings and arrangement. Our DFT code then relaxed all but the semiconductor's middle in r²SCAN (PAW, 480 eV). A barrier joins r²SCAN's Fermi level to the bulk's HSE06 band edges through the electrostatic potential in that middle, with spin–orbit coupling in the valence edge. It and the interface energy are means of the cell's two interfaces. The interface energy is against the bulk semiconductor and the strained contact, whose strain energy is the learned potential's, at the chemical potentials given, which are in the middle of any range that is left free, and against the pure element for any added atoms. That with no reservoir has each cell at the potentials that favour it least, of those that the two crystals allow. A relaxation has settled once its forces are under 0.12 eV/Å and the next step promises under 0.03 eV, or once they are under 0.35 eV/Å and two steps have gained under 0.03 eV.", "check_against_measurements": {"summary": "This method failed its comparison with measurements on such contacts. Against 8 published barriers of cleanly laid or reacted contacts on bare 6H-SiC, it was 0.39 eV off (root mean square), and 0.18 eV too high on average. Seven more, on oxygen-covered 3C-SiC, were 0.71 eV too low. Over all 15, the difference between two contacts was 0.51 eV off, which is worse than the 0.41 eV of predicting none, and had the right sign in only 12 of 23 pairs that differ by 0.2 eV or more. Most compounds, and interface energies, are unchecked. The calculated gaps are 0.11 to 0.14 eV under the measured ones in Hara's thesis (Kyoto University). So these values are this method's, and aren't known to be a real contact's.", "properties": {}}, "notes": ["with one cell, the barrier is that of the arrangement found, and another search could give a different one", "every interface is clean and at 0 K; the search lets the outer 3 to 4 Å of each crystal mix, which for a reactive metal can take up most or all of the contact, as that may be only 11 Å thick", "the search is short and can miss the lowest arrangement, and the barriers have no image lowering or band bending", "the k-mesh is shifted to leave out the zone's centre, so states at a band's very edge aren't sampled; a negative barrier means that the Fermi level lies in the band, and its size is rough", "VASP supplied the band edges' small steps from the k-mesh to the true extrema, and the spin–orbit shift"], "electron_barrier_eV": 0.43, "hole_barrier_eV": 1.79, "hse06_band_gap_eV": 2.22, "interface_energy_J_per_m2": 1.01, "interface_energy_with_no_reservoir_J_per_m2": 2.17, "values_are": "means over the cells", "cells_without_a_result": 0, "barrier_standard_error_eV": 0.27, "barrier_standard_error_is": "from the 0.27 eV by which such a contact's cells usually scatter", "chemical_potentials_against_the_elements_eV": {"Si": -0.36, "C": -0.36, "Mo": -1.41, "Pt": -0.7}, "cells": [{"contact_face": "(010)", "contact_strains_percent": [5.9, -6.7], "area_angstrom2": 37.9, "formula": "C40Mo4Pt15Si61", "electron_barrier_eV": 0.43, "hole_barrier_eV": 1.79, "interface_energy_J_per_m2": 1.01, "rough_electron_barriers_at_the_semiconductors_upper_and_lower_faces_from_the_field_in_its_middle_eV": [0.63, 0.22], "k_mesh": [6, 4, 1], "largest_force_eV_per_angstrom": 0.114, "relaxation_settled": true, "thickest_mixed_layer_angstrom": 0.0, "contact_atoms": 39, "contact_atoms_over_3.6_angstrom_from_the_semiconductors": 26, "structure_from_the_learned_potential": {"lattice_angstrom": [[-6.157, 0.0, 0.0], [-3.079, -6.157, 0.0], [0.065, -0.672, 38.399]], "species": ["Pt", "Pt", "Pt", "Pt", "Si", "Si", "Si", "Si", "Pt", "Pt", "Pt", "Si", "Si", "Si", "Si", "Si", "C", "C", "C", "C", "Si", "Si", "Si", "Si", "C", "C", "C", "C", "Si", "Si", "Si", "Si", "C", "C", "C", "C", "Si", "Si", "Si", "Si", "C", "C", "C", "C", "Si", "Si", "Si", "Si", "C", "C", "C", "C", "Si", "Si", "Si", "Si", "C", "C", "C", "C", "Si", "Si", "Si", "Si", "C", "C", "C", "C", "Si", "Si", "Si", "Si", "C", "C", "C", "C", "Si", "Si", "Si", "Si", "C", "C", "C", "C", "Si", "Si", "Si", "Si", "C", "C", "C", "C", "Si", "Si", "Si", "Si", "Pt", "Pt", "Pt", "Pt", "Si", "Si", "Si", "Si", "Pt", "Pt", "Mo", "Mo", "Si", "Si", "Si", "Si", "Mo", "Mo", "Pt", "Pt", "Si", "Si", "Si", "Si"], "cartesian_positions_angstrom": [[-7.853, -5.928, -16.049], [-3.196, -2.964, -15.922], [-1.0, -1.14, -15.447], [-5.75, -4.108, -15.259], [-3.265, -0.877, -14.603], [-7.969, -4.285, -14.342], [-4.256, -3.151, -13.626], [-1.107, -0.382, -13.141], [-2.996, -4.633, -12.265], [-3.283, -1.31, -12.23], [-6.173, -4.415, -12.218], [-6.013, -2.008, -12.02], [-4.576, -4.602, -10.417], [-1.665, -1.544, -10.382], [-7.691, -4.609, -10.374], [-4.553, -1.531, -10.238], [-4.623, -6.145, -9.308], [-1.554, -3.076, -9.267], [-4.606, -3.103, -9.241], [-7.698, -6.127, -9.239], [-3.093, -6.145, -8.18], [-6.163, -3.076, -8.177], [-6.147, -6.143, -8.171], [-3.074, -3.09, -8.155], [-6.159, -1.533, -7.097], [-3.076, -1.534, -7.09], [-6.158, -4.611, -7.085], [-3.084, -4.623, -7.074], [-4.618, -1.534, -5.995], [-1.538, -1.536, -5.992], [-7.698, -4.619, -5.987], [-4.622, -4.613, -5.984], [-4.618, -3.073, -4.904], [-1.539, -3.076, -4.905], [-1.54, 0.002, -4.903], [-4.618, 0.0, -4.902], [-3.079, -6.157, -3.81], [-6.157, -6.157, -3.81], [-6.157, -3.079, -3.81], [-3.079, -3.079, -3.81], [-3.079, -4.618, -2.721], [-6.157, -4.618, -2.721], [-6.157, -1.539, -2.721], [-3.079, -1.539, -2.721], [-4.618, -1.539, -1.633], [-1.539, -1.539, -1.633], [-4.618, -4.618, -1.633], [-7.696, -4.618, -1.633], [-4.618, 0.0, -0.544], [-1.539, 0.0, -0.544], [-4.618, -3.079, -0.544], [-1.539, -3.079, -0.544], [-3.079, -3.079, 0.544], [-6.157, -3.079, 0.544], [0.0, 0.0, 0.544], [-3.079, 0.0, 0.544], [-3.079, -1.539, 1.633], [-6.157, -1.539, 1.633], [-3.079, -4.618, 1.633], [-6.157, -4.618, 1.633], [-7.696, -4.618, 2.721], [-4.618, -4.618, 2.721], [-4.618, -1.539, 2.721], [-1.539, -1.539, 2.721], [-1.539, -3.079, 3.81], [-4.618, -3.079, 3.81], [-4.618, 0.0, 3.81], [-1.539, 0.0, 3.81], [-6.156, -6.16, 4.897], [-3.078, -6.16, 4.897], [-3.078, -3.078, 4.897], [-6.157, -3.078, 4.897], [-3.08, -4.621, 5.984], [-6.155, -4.619, 5.985], [-3.078, -1.54, 5.994], [-6.156, -1.54, 5.995], [-7.696, -4.624, 7.065], [-4.617, -4.622, 7.074], [-4.616, -1.547, 7.084], [-1.538, -1.538, 7.083], [-7.696, -3.092, 8.156], [-7.694, -6.155, 8.166], [-4.616, -6.148, 8.183], [-4.615, -3.094, 8.181], [-6.172, -3.103, 9.25], [-9.221, -6.141, 9.261], [-6.167, -6.151, 9.263], [-3.059, -3.099, 9.258], [-6.174, -1.546, 10.293], [-3.07, -1.553, 10.326], [-6.182, -4.624, 10.382], [-3.04, -4.609, 10.394], [-4.635, -1.653, 11.349], [-4.614, -4.637, 11.422], [-1.535, -1.45, 11.407], [-7.679, -4.628, 11.6], [-4.664, -3.179, 13.25], [-4.636, -6.053, 13.265], [-4.777, -0.308, 13.246], [-7.523, -2.771, 13.313], [-3.144, -1.555, 14.496], [-7.936, -4.62, 14.689], [-5.52, -0.983, 15.414], [-4.278, -4.407, 15.393], [-1.618, -0.591, 16.081], [-6.347, -3.297, 16.01], [-4.002, -1.919, 17.106], [-2.448, -5.049, 17.068], [-6.246, -5.492, 17.362], [-1.777, -2.525, 17.64], [-5.517, -0.891, 18.706], [-4.009, -4.001, 18.567], [-6.282, -3.509, 19.066], [-1.701, -0.384, 19.101], [-3.95, -2.063, 20.031], [-2.453, -5.016, 20.019], [-6.346, -5.502, 20.746], [-1.694, -2.49, 20.71], [-5.516, -2.968, 21.548], [-4.003, -5.992, 21.605]]}, "structure_relaxed_in_r2scan": {"lattice_angstrom": [[-6.157, 0.0, 0.0], [-3.079, -6.157, 0.0], [-0.028, -0.555, 38.42]], "species": ["Pt", "Pt", "Pt", "Pt", "Si", "Si", "Si", "Si", "Pt", "Pt", "Pt", "Si", "Si", "Si", "Si", "Si", "C", "C", "C", "C", "Si", "Si", "Si", "Si", "C", "C", "C", "C", "Si", "Si", "Si", "Si", "C", "C", "C", "C", "Si", "Si", "Si", "Si", "C", "C", "C", "C", "Si", "Si", "Si", "Si", "C", "C", "C", "C", "Si", "Si", "Si", "Si", "C", "C", "C", "C", "Si", "Si", "Si", "Si", "C", "C", "C", "C", "Si", "Si", "Si", "Si", "C", "C", "C", "C", "Si", "Si", "Si", "Si", "C", "C", "C", "C", "Si", "Si", "Si", "Si", "C", "C", "C", "C", "Si", "Si", "Si", "Si", "Pt", "Pt", "Pt", "Pt", "Si", "Si", "Si", "Si", "Pt", "Pt", "Mo", "Mo", "Si", "Si", "Si", "Si", "Mo", "Mo", "Pt", "Pt", "Si", "Si", "Si", "Si"], "cartesian_positions_angstrom": [[-7.863, -5.986, -15.98], [-3.217, -3.027, -15.872], [-1.036, -1.2, -15.432], [-5.751, -4.197, -15.255], [-3.274, -0.944, -14.574], [-7.981, -4.349, -14.294], [-4.213, -3.303, -13.549], [-1.148, -0.481, -13.126], [-2.996, -4.79, -12.231], [-3.326, -1.348, -12.227], [-6.187, -4.36, -12.267], [-5.949, -1.988, -12.033], [-4.596, -4.616, -10.423], [-1.675, -1.55, -10.402], [-7.67, -4.619, -10.382], [-4.552, -1.535, -10.22], [-4.634, -6.16, -9.304], [-1.554, -3.084, -9.28], [-4.606, -3.113, -9.242], [-7.688, -6.132, -9.23], [-3.097, -6.149, -8.183], [-6.166, -3.081, -8.18], [-6.146, -6.154, -8.159], [-3.073, -3.098, -8.158], [-6.161, -1.536, -7.096], [-3.074, -1.546, -7.082], [-6.16, -4.616, -7.082], [-3.083, -4.627, -7.072], [-4.62, -1.542, -5.995], [-1.538, -1.538, -5.99], [-7.698, -4.622, -5.986], [-4.623, -4.616, -5.986], [-4.618, -3.079, -4.901], [-1.539, -3.078, -4.903], [-1.539, 0.0, -4.901], [-4.618, -0.005, -4.903], [-3.079, -6.157, -3.81], [-6.157, -6.157, -3.81], [-6.157, -3.079, -3.81], [-3.079, -3.079, -3.81], [-3.079, -4.618, -2.721], [-6.157, -4.618, -2.721], [-6.157, -1.539, -2.721], [-3.079, -1.539, -2.721], [-4.618, -1.539, -1.633], [-1.539, -1.539, -1.633], [-4.618, -4.618, -1.633], [-7.696, -4.618, -1.633], [-4.618, 0.0, -0.544], [-1.539, 0.0, -0.544], [-4.618, -3.079, -0.544], [-1.539, -3.079, -0.544], [-3.079, -3.079, 0.544], [-6.157, -3.079, 0.544], [0.0, 0.0, 0.544], [-3.079, 0.0, 0.544], [-3.079, -1.539, 1.633], [-6.157, -1.539, 1.633], [-3.079, -4.618, 1.633], [-6.157, -4.618, 1.633], [-7.696, -4.618, 2.721], [-4.618, -4.618, 2.721], [-4.618, -1.539, 2.721], [-1.539, -1.539, 2.721], [-1.539, -3.079, 3.81], [-4.618, -3.079, 3.81], [-4.618, 0.0, 3.81], [-1.539, 0.0, 3.81], [-6.155, -6.156, 4.901], [-3.077, -6.159, 4.902], [-3.077, -3.076, 4.903], [-6.155, -3.079, 4.903], [-3.08, -4.619, 5.989], [-6.157, -4.619, 5.992], [-3.08, -1.536, 5.996], [-6.158, -1.541, 5.995], [-7.696, -4.621, 7.078], [-4.616, -4.618, 7.086], [-4.618, -1.543, 7.09], [-1.538, -1.538, 7.09], [-7.699, -3.088, 8.166], [-7.694, -6.156, 8.172], [-4.617, -6.149, 8.183], [-4.62, -3.086, 8.185], [-6.174, -3.096, 9.263], [-9.222, -6.142, 9.27], [-6.165, -6.148, 9.273], [-3.064, -3.091, 9.267], [-6.174, -1.544, 10.318], [-3.072, -1.544, 10.343], [-6.187, -4.624, 10.386], [-3.055, -4.61, 10.387], [-4.633, -1.642, 11.384], [-4.625, -4.606, 11.43], [-1.534, -1.456, 11.43], [-7.69, -4.618, 11.584], [-4.438, -3.182, 13.293], [-4.676, -6.081, 13.275], [-4.839, -0.283, 13.297], [-7.472, -2.787, 13.34], [-3.174, -1.494, 14.476], [-8.163, -4.546, 14.686], [-5.641, -0.859, 15.469], [-4.394, -4.222, 15.477], [-1.775, -0.51, 16.116], [-6.549, -3.268, 16.081], [-4.2, -1.912, 17.162], [-2.628, -4.989, 17.148], [-6.427, -5.428, 17.4], [-1.977, -2.469, 17.688], [-5.688, -0.846, 18.763], [-4.197, -3.976, 18.663], [-6.462, -3.423, 19.11], [-1.868, -0.326, 19.125], [-4.108, -1.997, 20.092], [-2.61, -4.974, 20.102], [-6.49, -5.422, 20.79], [-1.847, -2.403, 20.77], [-5.654, -2.908, 21.622], [-4.148, -5.942, 21.682]]}}], "notes_on_the_results": {"notes": ["the search could add or remove atoms at the chemical potentials given, as if from a reservoir, and the interface energy includes what that gained; had the two crystals been their only source, with pure elements left over, the same cells would give 2.17 J/m², or less if those elements reacted in turn"]}, "run_times": ["structure search with the learned potential PET-MAD (120 atoms): 1,041 s on 16 vCPUs (AMD EPYC).", "r²SCAN relaxation in our DFT code (120 atoms): 83 s on 16 vCPUs (AMD EPYC).", "r²SCAN single point in our DFT code (120 atoms): 219 s on 16 vCPUs (AMD EPYC)."]}